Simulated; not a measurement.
{"formula": "La2IrGa2", "space_group": "C2/m", "property": "optical response and colour of a metal", "method": {"name": "r²SCAN", "program": "dft", "known_error": "In our tests on 21 metals, its reflectance near 633 nm missed the measured one by 4 percentage points in the median, but by 19 to 28 in copper, TiN and AuAl₂, and in an earlier test by 38 in VN."}, "notes": ["The spectrum is that of independent particles, without local fields or spin–orbit coupling. The free electrons' damping isn't calculated, but taken as 0.1 eV. The transitions between bands are smeared by 0.1 eV, and their lifetimes, which would smooth peaks and dips, are left out.", "A reflectance is a flat surface's at normal incidence, and the colour is that of its mirror reflection in daylight. They and ε are means over polarisations. The film is free-standing and has that mean ε, and the sunlight is AM1.5G. The sphere is far smaller than the wavelength, and a value for a range is a mean over photon energy.", "r²SCAN misplaces the f levels of La, so the transitions from or to them are unreliable.", "The lowest plasmon is taken as the first energy at which ε₁ rises through zero with an ε₂ under 2, or under 5 if that zero is sharp. The strongest peak of energy loss can lie far higher. Over 8 eV ε₁ often grazes zero, so the plasmon can be many eV wide, and another zero could have counted. Its energy hasn't been tested against measurement."], "structure": {"cell": {"a": 11.197, "b": 4.333, "c": 10.862, "beta": 114.01}, "sites": [["La", "4i", -0.0041, 0, 0.3366], ["La", "4i", 0.1894, 0, 0.1206], ["Ir", "4i", 0.2879, 0, 0.6738], ["Ga", "4i", 0.3171, 0, 0.4475], ["Ga", "4i", 0.483, 0, 0.1154]], "relaxed_in": "r²SCAN", "starting_structure": "a calculated one from the Alexandria database"}, "values": {"unscreened_plasma_energy_of_free_electrons_eV": 2.97, "least_unscreened_plasma_energy_over_polarisations_eV": 2.67, "polarisation_of_plasmon_and_onset": "in the direction in which the crystal conducts best", "lowest_plasmon_eV": 13.04, "interband_onset_eV": null, "reflectance_percent": {"450 nm": 52, "550 nm": 51, "633 nm": 51, "650 nm": 51}, "permittivity_at_633_nm": {"ε1": 0.69, "ε2": 18}, "interband_ε2": {"0.5 eV": 80, "0.75 eV": 48, "1 eV": 31, "1.25 eV": 26, "1.5 eV": 21, "2 eV": 17, "3 eV": 13, "5 eV": 7.4}, "colour_CIELAB": {"L*": 77, "a*": 0, "b*": -1, "C*": 1}, "sunlight_absorbed_by_an_opaque_piece_percent": 43, "daylight_through_a_10_nm_film_percent": 25, "width_of_hyperbolic_range_eV": 0.0, "absorption_of_a_small_sphere_in_water_um2_per_um3": {"400 to 700 nm": 16, "700 to 1350 nm": 6.3}, "mean_interband_ε2_from_800_to_2500_nm": 37}, "ground_state": {"method": "r²SCAN", "program": "dft", "energy_above_hull_meV_per_atom": 48, "magnetic_order": "none"}, "notes_on_the_results": {"notes": ["The free electrons' plasma energy is 2.97 eV (3.3 along b, 2.9 nearly perpendicular to the bc plane and 2.7 at 9° from c). The plasmon is given for light polarised in the direction in which the crystal conducts best. That polarisation's ε₁ first rises through zero at 1.83 eV, but with an ε₂ of 17 that is too damped to count as a plasmon. The lowest zero that is sharp, or has little loss, is the plasmon at 13.04 eV.", "For light polarised in the direction in which the crystal conducts best, the ε₂ of the transitions between bands is already over 1 at 0.3 eV, the lowest energy that is looked at, so no onset is given. A clear window, in which it stays under 1 just above the plasmon, is looked for only where the plasmon lies under 5 eV.", "At 633 nm, by axis, ε is −1.2 + 16i perpendicular to the bc plane, 0.69 + 18i along b and 2.6 + 19i along c.", "The absorption of a small sphere of it in water has no strong, clear peak between 0.5 and 5 eV, but rises to 68 μm² per μm³ by 5 eV. The sphere's plasmon needs ε₁ near −3.5 and a small ε₂.", "From 1.85 eV to 3.02 eV, ε₁ is negative for one polarisation and positive for another, and that is the widest of several such stretches. But to count as hyperbolic it has to be larger in size than ε₂ in both, and no such range is 0.05 eV wide. Within that stretch it comes nearest at 2.40 eV, where ε is −3.0 + 19i along b and 2.3 + 15i at 5° from a."]}, "run_times": {"this_property": ["r²SCAN single point with independent-particle optics (10 atoms, 240 k-points, 120-point k-mesh for the optics, 193 bands, k·p interpolation between the k-points): 2.6 min on 4 vCPUs (AMD EPYC)."]}}